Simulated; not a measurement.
{"formula": "TiMnRhGe", "space_group": "F-43m", "property": "spin–orbit splittings at the band edges", "method": {"name": "r²SCAN with spin–orbit coupling", "program": "dft", "known_error": "In our tests on 11 semiconductors with no atom heavier than tellurium, r²SCAN's split-off energies were typically 5% under the measured ones (in Carrier and Wei, arXiv:cond-mat/0403409), while its gaps are usually too narrow, and its spin splittings have had only one test against measurement (Sakano et al., arXiv:1205.3005)."}, "notes": ["The bands, and so the gap, were made self-consistent with spin–orbit coupling, with no atom moved.", "Coordinates of k are in the reciprocal axes of the conventional cell.", "The remaining notes are on the crystal's structure and ground state.", "In an intermetallic compound, boride, carbide or silicide of a transition metal, the gap in r²SCAN can be too wide as well as too narrow."], "caution": "Some of these results are doubtful; see the notes after them.", "structure": {"cell": {"a": 5.942}, "sites": [["Ti", "4a", 0, 0, 0], ["Mn", "4c", 0.25, 0.25, 0.25], ["Rh", "4d", 0.75, 0.75, 0.75], ["Ge", "4b", 0.5, 0.5, 0.5]], "relaxed_in": "r²SCAN", "starting_structure": "a calculated one from the Open Quantum Materials Database"}, "values": {"r²SCAN_gap_without_the_coupling_eV": 0.4, "r²SCAN_gap_with_the_coupling_eV": 0.4, "valence_top_at": "Γ", "conduction_bottom_at": "near k = (1, 0.03, 0)", "valence_split_off_energy_eV": 0.003, "valence_spin_splitting_meV": 0, "conduction_spin_splitting_meV": 4, "conduction_spin_splitting_coefficient_α_eV_Å": 0.08}, "ground_state": {"method": "r²SCAN", "program": "dft", "energy_above_hull_meV_per_atom": 134, "magnetic_order": "none"}, "notes_on_the_results": {"notes": ["r²SCAN's gap with the coupling, 0.40 eV, is well under HSE06's with spin–orbit coupling, 1.02, which can make the spin splittings many times too large.", "Without the coupling, the valence edge at Γ is a threefold level. The coupling splits it by under 3.0 meV.", "Without the coupling, the conduction edge at X has three levels within 281 meV. With it, the second pair of levels there lies 182 meV higher than the first, and the third 276 meV higher. The closest fit to one threefold level has a split-off energy of under 1 meV. That doesn't count as a value, since the fit misses one of the levels by 3.3 meV.", "Spins at the valence edge: the band's two branches lie within 1 meV of each other. At Γ the level is fourfold, or nearly, so no one linear coefficient describes it.", "Spins at the conduction edge: the band's two branches lie 4.5 meV apart. The edge lies 0.029 Å⁻¹ from X, where time reversal makes them meet, and 1.1 meV lower than the band there. Near X they part by 2αk, with a linear coefficient α of 0.08 eV Å across [1 0 0] and next to nothing along it. The spins turn the opposite way to k as k goes round the point, in Dresselhaus's pattern. Their component along any one axis makes up at most 50% of their squared length, with each direction of k weighted by its splitting squared. The points that are equivalent to it, or nearly, have other axes, and over them all the share is 33%. Rashba's pattern makes up 0% of the spins' squared length, with the same weights."]}, "run_times": {"this_property": ["r²SCAN+SOC single point with band energies (4 atoms, 7×7×7 k-mesh, with a search for the band edges over many further k-points): 16 s on 4 vCPUs (AMD EPYC)."]}}